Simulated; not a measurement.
{"capacitor": "A film of wurtzite Zn₀.₆₇Mg₀.₃₃O (0001), 8 cation planes thick, at the polar bulk's lattice, between Au(111) electrodes", "model": "It's a periodic stack at 0 K, which starts as one domain with abrupt, coherent interfaces, though the search may move their outermost anions. One slab of the electrode joins the film's top to the next image's bottom, which shorts the capacitor. The cell's area is 27.2 Å², each plane has 3 of the film's cations, and the electrodes are strained onto it. The alloy is one ordered arrangement, with the same composition in every layer, and its rarer cations in zigzag chains of neighbours across the film, so its gap can differ from a random alloy's. Unless a change is named, the film starts stoichiometric, in whole bilayers. Polarisation is counted from the flat, layered form's, so it points to the metal-polar face.", "method": "Plane-wave PAW DFT in VASP 6.6.1 at 520 eV, with 6 irreducible k-points, Gaussian smearing of 0.15 eV and no spin. For each face the learned potential PET-MAD proposed structures, from a basin-hopping search of the registry and the outermost atoms' places, at one orientation of the electrode. Where it found several low ones, they were ranked by three DFT steps each, in a film of 6 cation planes whose middle was held as in the bulk. The whole stack's atoms and its third cell vector were then relaxed in r²SCAN+rVV10, with PET-MAD proposing the steps. Every other method is a single point on that structure. A barrier is the distance from the Fermi level to the film's band edge, extrapolated to its outermost cations along the straight line of the electrostatic potential at its middle's atoms, whose slope is the field. In a polar (001) fluorite that line is fitted with a tail from each face, which falls to 31% a plane, so its field is the one that the middle would have without the faces' distortions. r²SCAN+rVV10's edges are those of a crystal that repeats the film's middle, on a Γ-centred mesh and without spin–orbit coupling. Each other method's edges are those, moved by its difference from r²SCAN+rVV10 in the bulk. r²SCAN+rVV10, PBEsol, LDA and RPBE, whose gaps are too small, are each self-consistent in the whole stack. The values with HSE06's edges keep r²SCAN+rVV10's potential and Fermi level in the stack. The polarisation is the Berry phase of the crystal that repeats the middle, and the displacement field adds the electrons' response to the film's field, by PBEsol's optical permittivity. A layer's offset is null where it lacks a fifth or more of the bulk's anions. A contact is a pair within 1.2 times the sum of its covalent radii, and isn't a bond where anions lie between two metals.", "known_errors": "These ideal interfaces miss our marks against measured ones, which are rough, oxidised and full of defects. Our 52 barriers with HSE06's edges are a mean of 0.6 eV (28%) off, counting three that we couldn't calculate as wholly wrong, and their changes between electrodes 0.47 eV (94%), with 71% of signs right. In GaN the Fermi level always came out too near the valence band, by up to 1.2 eV. In our own tests, HSE06 in the whole stack differed from its edges alone by a mean of 0.15 eV, and by up to 0.7 (25%). An electrode twice as thick moved two stacks' barriers by up to 0.07 eV (3%), and Quantum ESPRESSO matched VASP's PBEsol barriers to a mean of 0.01 eV (under 1%). The barriers' changes on switching also miss our mark. Eight are a mean of 0.7 eV (130%) from measured ones, which is worse than guessing no change. SrRuO₃'s screening length on BaTiO₃ is 2.1 and 3.4 times two measured ones. An electrode twice as thick moved two stacks' changes by 0.05 eV (14 and 10%). Faces of nearly the same energy can have very different barriers, and the search can miss a lower one. Between HfO₂, Hf₀.₅Zr₀.₅O₂ and ZrO₂ on one electrode, beyond the usual shift between those films, 30% of the barriers differed by over 0.25 eV (14% of their mean), and the worst by 2.5 eV, which can reverse the change on switching. So such a difference may come from the face that was found, and not from the film or electrode.", "numerical_checks": "The relaxation took 16 DFT points, and left a largest force of 0.025 eV/Å. A single point with spin ended with no moment over 0.05 µB. A finer k-mesh moves PBEsol's barriers by up to 0.022 eV (1.4% of its gap), and the voltage across the film from -0.495 to -0.482 V (by 3%).", "doubts": ["Some of these results are doubtful; see the notes after them."], "the_film's_bulk": {"lattice": "stress-free", "atoms_in_its_cell": 12, "that_cell's_r²SCAN+rVV10_edges_A": [5.607, 5.609, 5.167], "angles_deg": [90.0, 90.0, 120.0], "gaps_eV": {"r²SCAN+rVV10": 2.15, "PBEsol": 1.62, "LDA": 1.66, "RPBE": 1.83, "HSE06": 3.45}, "the_polar_phase's_r²SCAN+rVV10_polarisation_across_the_film_uC_per_cm2": 82.8, "its_PBEsol_optical_permittivity": 4.1}, "the_electrodes": {"crystal": "fcc Au", "face": "Au(111)", "r²SCAN+rVV10_bulk_a_b_c_A": [4.112, 4.112, 4.112], "principal_strains_to_fit_the_film_percent": [-3.5, -3.6], "atomic_planes": 5, "atoms_in_its_first_plane": {"Au": 4}}, "on_switching": {"about": "The downward state is the upward one inverted. Each polarity has its own lowest interfaces, so these include any change in their bonding or registry, which a real electrode may not follow. The effective screening length is ε₀ times the barrier's change over the displacement field's, and is negative where that bonding outweighs the imperfect screening.", "either_electrode": {"electron_barrier_with_the_polarisation_pointing_away_less_towards_it_eV": {"r²SCAN+rVV10": 0.63, "PBEsol": 0.49, "LDA": 0.51, "RPBE": 0.54, "the_methods_agree_in_sign": "yes", "PBEsol_on_a_finer_k-mesh": 0.48}, "r²SCAN+rVV10_effective_screening_length_A": 0.035}}, "polarised_upwards": {"outcome": "It stays polar, with 97% of the bulk's polarisation across its middle.", "between_the_outermost_cation_planes_A": 18.07, "barriers_at_the_bottom_and_top_eV": {"HSE06's edges on r²SCAN+rVV10's line-up": {"for_electrons": [1.56, 0.92], "for_holes": [1.91, 2.55]}, "r²SCAN+rVV10": {"for_electrons": [1.16, 0.53], "for_holes": [1.0, 1.63]}, "PBEsol": {"for_electrons": [0.75, 0.26], "for_holes": [0.89, 1.38]}, "LDA": {"for_electrons": [0.77, 0.26], "for_holes": [0.9, 1.42]}, "RPBE": {"for_electrons": [0.94, 0.41], "for_holes": [0.91, 1.45]}, "PBEsol_on_a_finer_k-mesh": {"for_electrons": [0.76, 0.28], "for_holes": [0.88, 1.36]}}, "upward_field_in_the_film_MV_per_cm": {"r²SCAN+rVV10": -3.5, "PBEsol": -2.7, "LDA": -2.8, "RPBE": -3.0}, "r²SCAN+rVV10_in_the_middle": {"upward_polarisation_of_its_structure_at_no_field_uC_per_cm2": 80.7, "upward_displacement_field_uC_per_cm2": 79.5, "strain_across_the_film_percent": -0.4}, "r²SCAN+rVV10_cation_planes_from_the_bottom": {"height_A": [0.0, 2.57, 5.14, 7.71, 10.29, 12.86, 15.44, 18.07], "cations'_offset_above_their_layer's_anions_A": [0.55, 0.58, 0.59, 0.59, 0.59, 0.59, 0.59, 0.65], "that_offset_in_the_bulk_A": [0.61, 0.61, 0.61, 0.61, 0.61, 0.61, 0.61, 0.61], "states_at_the_Fermi_level_per_eV_and_cation": [0.0068, 0.00079, 5.5e-05, 6e-06, 1.2e-05, 0.00012, 0.0024, 0.021], "cations'_mean_Bader_charge_e": [1.41, 1.41, 1.41, 1.41, 1.41, 1.41, 1.4, 1.33]}, "r²SCAN+rVV10_interfaces": {"bottom": {"outermost_cations_to_the_electrode's_first_plane_A": 2.83, "that_plane's_buckling_A": 0.21, "outermost_non-metals'_heights_beyond_those_cations_A": {"O": [0.54, 0.54, 0.56]}, "contacts_from_the_film_to_the_electrode": [{"pair": "O–Au", "per_nm2": 7.3, "shortest_and_mean_A": [2.34, 2.35]}, {"pair": "Zn–Au", "per_nm2": 3.7, "shortest_and_mean_A": [2.86, 2.86]}, {"pair": "Mg–Au", "per_nm2": 7.3, "shortest_and_mean_A": [3.22, 3.23]}], "Bader_charge_of_the_electrode's_nearer_half_e_per_nm2": 2.08, "outermost_non-metals'_mean_Bader_charges_e": {"O": -1.27}, "search": "PET-MAD relaxed 192 structures, and DFT tried 4. In J/m² over the chosen one they had 0.01, 0.00, 0.01, 0.00 in r²SCAN+rVV10, roughly, and -0.03, -0.02, -0.01, 0.00 on PET-MAD."}, "top": {"outermost_cations_to_the_electrode's_first_plane_A": 2.43, "that_plane's_buckling_A": 0.23, "outermost_non-metals'_heights_beyond_those_cations_A": {"O": [-0.66, -0.64, -0.64]}, "contacts_from_the_film_to_the_electrode": [{"pair": "Mg–Au", "per_nm2": 3.7, "shortest_and_mean_A": [2.72, 2.72]}, {"pair": "Zn–Au", "per_nm2": 22.0, "shortest_and_mean_A": [2.8, 2.82]}], "Bader_charge_of_the_electrode's_nearer_half_e_per_nm2": -2.87, "outermost_non-metals'_mean_Bader_charges_e": {"O": -1.39}, "search": "PET-MAD relaxed 192 structures, and DFT tried 3. In J/m² over the chosen one they had 0.01, 0.00, 0.02 in r²SCAN+rVV10, roughly, and -0.01, 0.00, 0.00 on PET-MAD."}}, "r²SCAN+rVV10_structure": {"formula": "O24Mg8Zn16Au20", "cell_A": [[5.607, 0.0, 0.0], [-2.804, 4.858, 0.0], [-1.601, 2.251, 33.381]], "atoms_x_y_z_A": "Au 2.26 0.01 -5.37; Au 3.67 2.47 -5.35; Au 0.84 2.43 -5.25; Au 5.04 0.02 -5.24; Au 2.62 1.47 -2.96; Au -1.55 3.95 -2.83; Au -0.22 1.50 -2.77; Au 1.27 3.88 -2.75; O 4.54 1.57 -0.56; O -1.13 4.79 -0.54; O 1.67 3.23 -0.54; Zn 2.63 1.58 -0.10; Mg 2.62 4.82 0.05; Zn -0.18 3.20 0.05; O 2.64 1.58 1.92; O 2.65 4.82 2.02; O -0.16 3.20 2.03; Zn 1.72 3.18 2.56; Zn 4.49 1.58 2.57; Mg -1.08 4.84 2.58; O 4.51 1.57 4.55; O -1.10 4.82 4.55; O 1.72 3.20 4.55; Mg 2.64 4.82 5.13; Zn -0.16 3.20 5.13; Zn 2.64 1.58 5.15; O 2.67 4.81 7.11; O -0.14 3.19 7.12; O 2.66 1.56 7.14; Zn 4.54 1.57 7.71; Mg -1.08 4.80 7.71; Zn 1.73 3.19 7.71; O -1.09 4.80 9.68; O 4.54 1.55 9.70; O 1.73 3.19 9.70; Zn 2.66 1.56 10.27; Zn -0.14 3.18 10.28; Mg 2.66 4.80 10.31; O -0.13 3.19 12.27; O 2.68 1.54 12.27; O 2.70 4.79 12.28; Zn 1.75 3.17 12.84; Zn 4.55 1.56 12.85; Mg -1.04 4.79 12.89; O 4.54 1.55 14.83; O 1.73 3.17 14.83; O -1.08 4.79 14.87; Mg 2.65 4.79 15.43; Zn -0.13 3.15 15.44; Zn 2.68 1.57 15.44; O 2.67 4.79 17.41; O -0.11 3.16 17.43; O 2.69 1.57 17.43; Mg -1.06 4.79 17.95; Zn 4.55 1.55 18.13; Zn 1.75 3.18 18.13; Au 3.17 2.43 20.43; Au 1.74 4.83 20.44; Au 0.37 2.38 20.45; Au -1.04 4.84 20.66; Au 4.61 1.61 23.06; Au 0.41 4.04 23.10; Au 1.81 1.62 23.10; Au 3.21 4.04 23.10; Au 0.43 0.76 25.55; Au 1.84 3.18 25.58; Au -0.97 3.18 25.64; Au 3.23 0.75 25.64"}}, "notes_on_the_results": {"doubts": ["In this stack, the bottom electrode's plane 1, counted from the film, slid over the next by 0.4 Å, out of its crystal's stacking.", "In this stack, in PBEsol and LDA a band edge at a face is within 0.3 eV of the Fermi level or past it, which may pin those methods there."]}, "run_times": ["r²SCAN+rVV10 relaxation of the film's bulk crystal in VASP (12 atoms): 1,563 s on 32 vCPUs (AMD EPYC).", "r²SCAN+rVV10, PBEsol, LDA, RPBE, TASK band edges of the film's bulk crystal in VASP (12 atoms): 233 s on 32 vCPUs (AMD EPYC).", "HSE06 band edges of the film's bulk crystal in VASP (12 atoms): 1,247 s on 32 vCPUs (AMD EPYC).", "r²SCAN+rVV10 Berry phases and PBEsol optical permittivity of the film's bulk crystal in VASP (12 atoms): 594 s on 32 vCPUs (AMD EPYC).", "r²SCAN+rVV10 relaxation of an electrode's bulk crystal in VASP (4 atoms): 206 s on 16 vCPUs (AMD EPYC).", "search for an interface's structure with the learned potential PET-MAD, 2 runs (44 atoms): 178 to 195 s each on 32 vCPUs (AMD EPYC).", "first relaxation of a capacitor with the learned potential PET-MAD, 7 runs (56 to 68 atoms): 13 to 18 s each on 8 vCPUs (AMD EPYC, Intel Xeon).", "r²SCAN+rVV10 relaxation of a capacitor in VASP, with steps from PET-MAD, 9 runs (56 to 68 atoms): 1,289 to 3,426 s each on 32 vCPUs (AMD EPYC, Intel Xeon).", "r²SCAN+rVV10 single point of a capacitor in VASP, with Bader charges by critic2 (68 atoms): 657 s on 32 vCPUs (AMD EPYC).", "PBEsol, LDA, RPBE single points of a capacitor in VASP (68 atoms): 750 s on 32 vCPUs (AMD EPYC).", "PBEsol single point of a capacitor in VASP (68 atoms): 729 s on 32 vCPUs (AMD EPYC).", "r²SCAN+rVV10 single point of a capacitor with spin in VASP (68 atoms): 1,374 s on 32 vCPUs (AMD EPYC).", "r²SCAN+rVV10 band edges and Berry phase of a crystal that repeats the film's middle in VASP (12 atoms): 88 s on 32 vCPUs (AMD EPYC)."]}